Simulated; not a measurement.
{"material": "amorphous Ti₀.₆Y₀.₄O₁.₈ on monolayer WS₂", "family": "amorphous insulators on monolayer channels", "design": {"channel": "WS2", "host": "Ti", "guest": "Y", "share": 0.4, "nitrogen": 0}, "what": "one cell of amorphous Ti₀.₆Y₀.₄O₁.₈", "formula": "Ti21Y14O63", "method": "Quenched from the melt with the learned potential PET-MAD, which also gave the vibrations, and relaxed with its cell in r²SCAN (our DFT code). The gap with vibrations is from one snapshot, so its difference from the gap at rest is noisy. A gap is at Γ. It passes over one filled level for every 20 anions, and up to as many empty ones that are spread over fewer than ten atoms. The optical permittivity is from r²SCAN in VASP.", "check_against_measurements": {"summary": "This method failed its check, against 20 barriers for holes by photoemission on MoS₂ and WS₂ of one or more layers. A change of insulator was 1.31 eV off (root mean square), where 0.5 was allowed and predicting no change gives 1.28. The values were 1.0 eV off, and the worst, one each of TiO₂ and ZnO, 2.5 eV. Three changes of channel on silica were 0.95 eV off, against 0.57. Six conduction edges by internal photoemission were from 0.4 eV too low to 1.4 eV too high. These figures are from before hydrogen was tethered to the anions in the melt. The channel's gap, which the barrier for electrons subtracts, is unchecked, as are the density, the permittivity and the bonds.", "properties": {}}, "caveats": ["By our own rule, a cell is partly crystallised if its cations' strongest Bragg peak is over half a perfect crystal's. Glassy ones have 0.15 to 0.4 of it, and some lie between.", "The hybrid's gaps of these glasses can miss those of real films by about 2 eV either way. Silica's is 9.9 eV against a measured 8.9 (Afanas'ev and Stesmans, 2000)."], "quench_ps": 13.8, "partly_crystallised": false, "density_g_cm3": 4.391, "optical_permittivity_zz": 4.522, "gap_ev": {"r2scan": 3.484, "hse06": 4.72, "dielectric_dependent_pbe0": 5.208, "dielectric_dependent_pbe0_with_vibrations": 5.155}, "cations": {"Ti": {"anions_around": 5.571, "median_bond_angstrom": 1.927}, "Y": {"anions_around": 7.286, "median_bond_angstrom": 2.33}}, "largest_force_left_ev_angstrom": 0.05, "structure_from_learned_potential": {"lattice_angstrom": [[10.842, 0.0, 0.0], [0.0, 10.842, 0.0], [0.0, 0.0, 10.842]], "sites_fractional": [["O", 0.9586, 0.3934, 0.0538], ["Ti", 0.4738, 0.3564, 0.3805], ["Ti", 0.3836, 0.6209, 0.9522], ["O", 0.6832, 0.0822, 0.595], ["Ti", 0.1996, 0.2094, 0.3388], ["Ti", 0.0094, 0.0311, 0.9176], ["O", 0.222, 0.5676, 0.0303], ["O", 0.1586, 0.5027, 0.59], ["Y", 0.2909, 0.8827, 0.2963], ["O", 0.1678, 0.7754, 0.6582], ["O", 0.5668, 0.49, 0.4062], ["O", 0.0651, 0.6649, 0.8759], ["O", 0.7127, 0.6365, 0.0614], ["O", 0.3821, 0.8925, 0.4943], ["Y", 0.7917, 0.2714, 0.2687], ["Y", 0.3517, 0.4213, 0.6517], ["O", 0.365, 0.1833, 0.3597], ["O", 0.3914, 0.4613, 0.2204], ["O", 0.4575, 0.691, 0.0826], ["Ti", 0.7355, 0.0463, 0.0109], ["O", 0.9139, 0.172, 0.9745], ["Ti", 0.9937, 0.0009, 0.3016], ["O", 0.1021, 0.2507, 0.4682], ["O", 0.9757, 0.6488, 0.0974], ["O", 0.1682, 0.7759, 0.1821], ["O", 0.7443, 0.7214, 0.7992], ["O", 0.5042, 0.2935, 0.5377], ["O", 0.0563, 0.8385, 0.3955], ["O", 0.1146, 0.5664, 0.3221], ["Ti", 0.1471, 0.7497, 0.0163], ["O", 0.38, 0.2327, 0.0594], ["Ti", 0.138, 0.6046, 0.7175], ["O", 0.5859, 0.2793, 0.2816], ["Ti", 0.7955, 0.4924, 0.0506], ["O", 0.5541, 0.4969, 0.7408], ["O", 0.1341, 0.1049, 0.0255], ["O", 0.7172, 0.6077, 0.6015], ["Y", 0.5069, 0.1244, 0.1834], ["Ti", 0.49, 0.7562, 0.4763], ["O", 0.8971, 0.9077, 0.625], ["O", 0.2441, 0.2335, 0.6755], ["Y", 0.9835, 0.4847, 0.4752], ["Ti", 0.1048, 0.1588, 0.624], ["O", 0.4438, 0.644, 0.591], ["Y", 0.6854, 0.405, 0.5689], ["Y", 0.8728, 0.3244, 0.8237], ["O", 0.6061, 0.7507, 0.3457], ["Ti", 0.0063, 0.7007, 0.2619], ["O", 0.691, 0.8862, 0.0682], ["O", 0.3912, 0.9863, 0.8147], ["Y", 0.4839, 0.8848, 0.9849], ["Y", 0.5829, 0.5896, 0.2201], ["O", 0.1759, 0.3389, 0.9774], ["O", 0.5731, 0.8264, 0.6181], ["O", 0.7504, 0.4553, 0.2061], ["O", 0.9183, 0.8856, 0.2105], ["Y", 0.7157, 0.9106, 0.2825], ["Ti", 0.8388, 0.0596, 0.5797], ["O", 0.3618, 0.687, 0.3551], ["Y", 0.8454, 0.7704, 0.9736], ["O", 0.8933, 0.6387, 0.3552], ["O", 0.9752, 0.6652, 0.6181], ["Y", 0.2935, 0.1536, 0.868], ["O", 0.7284, 0.0977, 0.1728], ["Ti", 0.8499, 0.6063, 0.7137], ["O", 0.1818, 0.315, 0.2074], ["Ti", 0.0564, 0.2402, 0.085], ["Ti", 0.2811, 0.5437, 0.3286], ["O", 0.8327, 0.3496, 0.44], ["Ti", 0.0437, 0.8489, 0.5659], ["Ti", 0.5723, 0.3677, 0.8474], ["Ti", 0.3145, 0.3794, 0.0746], ["O", 0.6903, 0.2961, 0.7482], ["O", 0.072, 0.4443, 0.8034], ["O", 0.4031, 0.9546, 0.1515], ["O", 0.1644, 0.0442, 0.3013], ["Ti", 0.0648, 0.5019, 0.9559], ["O", 0.5691, 0.0193, 0.3553], ["O", 0.1169, 0.0064, 0.5568], ["Y", 0.4962, 0.0785, 0.5228], ["O", 0.7036, 0.3716, 0.9726], ["O", 0.4347, 0.2877, 0.803], ["O", 0.4413, 0.4615, 0.9758], ["O", 0.0383, 0.8765, 0.9816], ["Ti", 0.6, 0.6826, 0.708], ["O", 0.8727, 0.4465, 0.6574], ["O", 0.4918, 0.7237, 0.8421], ["O", 0.1072, 0.0719, 0.7911], ["O", 0.2938, 0.5861, 0.7804], ["O", 0.3143, 0.4246, 0.4397], ["O", 0.8611, 0.0353, 0.4043], ["O", 0.2867, 0.7906, 0.936], ["Y", 0.3514, 0.8194, 0.7173], ["O", 0.8419, 0.9691, 0.8943], ["O", 0.9788, 0.1677, 0.2251], ["O", 0.5809, 0.0798, 0.9757], ["O", 0.8712, 0.5361, 0.8852], ["O", 0.9323, 0.1817, 0.6623]]}, "structure_after_r2scan": {"lattice_angstrom": [[11.125, -0.155, 0.183], [-0.155, 10.595, 0.298], [0.183, 0.298, 10.466]], "sites_fractional": [["O", 0.9854, 0.3917, 0.0167], ["Ti", 0.4648, 0.342, 0.3969], ["Ti", 0.3831, 0.6216, 0.9646], ["O", 0.7032, 0.0699, 0.6382], ["Ti", 0.1925, 0.1805, 0.3479], ["Ti", 0.9976, 0.0317, 0.8817], ["O", 0.2274, 0.5841, 0.0397], ["O", 0.1514, 0.5445, 0.5406], ["Y", 0.2755, 0.8825, 0.2966], ["O", 0.1822, 0.7879, 0.6384], ["O", 0.561, 0.4834, 0.415], ["O", 0.0782, 0.6661, 0.8773], ["O", 0.7208, 0.6112, 0.1034], ["O", 0.384, 0.8935, 0.4811], ["Y", 0.7635, 0.2259, 0.294], ["Y", 0.3647, 0.4349, 0.6848], ["O", 0.3542, 0.1812, 0.3504], ["O", 0.3598, 0.4508, 0.2482], ["O", 0.4501, 0.7007, 0.0908], ["Ti", 0.7366, 0.0526, 0.9898], ["O", 0.899, 0.1643, 0.9643], ["Ti", 0.9782, 0.9837, 0.2954], ["O", 0.0972, 0.2698, 0.4629], ["O", 0.9564, 0.6352, 0.1029], ["O", 0.1491, 0.7817, 0.1793], ["O", 0.7321, 0.7373, 0.7911], ["O", 0.5218, 0.265, 0.5423], ["O", 0.049, 0.8479, 0.4026], ["O", 0.1076, 0.5434, 0.3016], ["Ti", 0.1473, 0.7619, 0.0052], ["O", 0.3723, 0.2179, 0.0666], ["Ti", 0.1255, 0.6186, 0.6892], ["O", 0.5738, 0.3074, 0.257], ["Ti", 0.8236, 0.483, 0.0818], ["O", 0.5616, 0.4979, 0.7551], ["O", 0.1185, 0.1202, 0.9866], ["O", 0.7071, 0.6199, 0.5916], ["Y", 0.5093, 0.126, 0.1861], ["Ti", 0.4737, 0.75, 0.465], ["O", 0.9346, 0.9636, 0.6272], ["O", 0.2379, 0.2553, 0.6942], ["Y", 0.9688, 0.4392, 0.4425], ["Ti", 0.116, 0.1698, 0.6295], ["O", 0.4403, 0.6401, 0.6018], ["Y", 0.6765, 0.4087, 0.5784], ["Y", 0.8833, 0.3448, 0.8255], ["O", 0.5823, 0.7421, 0.33], ["Ti", 0.001, 0.6871, 0.2592], ["O", 0.6843, 0.8805, 0.0552], ["O", 0.4133, 0.0041, 0.7693], ["Y", 0.4922, 0.891, 0.9808], ["Y", 0.5513, 0.5656, 0.2112], ["O", 0.2191, 0.3604, 0.9499], ["O", 0.5659, 0.8353, 0.6018], ["O", 0.8479, 0.4092, 0.2399], ["O", 0.9014, 0.865, 0.2107], ["Y", 0.7061, 0.9006, 0.2799], ["Ti", 0.8426, 0.1049, 0.5753], ["O", 0.3367, 0.6833, 0.3655], ["Y", 0.8358, 0.7644, 0.9729], ["O", 0.9004, 0.6247, 0.3784], ["O", 0.976, 0.7094, 0.6489], ["Y", 0.3004, 0.1475, 0.8667], ["O", 0.7211, 0.0868, 0.1585], ["Ti", 0.841, 0.622, 0.7037], ["O", 0.1658, 0.2891, 0.196], ["Ti", 0.0399, 0.2297, 0.083], ["Ti", 0.2546, 0.533, 0.3758], ["O", 0.8157, 0.2716, 0.4855], ["Ti", 0.0632, 0.887, 0.5695], ["Ti", 0.5837, 0.3655, 0.8732], ["Ti", 0.3107, 0.3639, 0.095], ["O", 0.6973, 0.3026, 0.7686], ["O", 0.0679, 0.4554, 0.7741], ["O", 0.4114, 0.9509, 0.1583], ["O", 0.1463, 0.0392, 0.2634], ["Ti", 0.1108, 0.4968, 0.9333], ["O", 0.5978, 0.0458, 0.3683], ["O", 0.1558, 0.0444, 0.5106], ["Y", 0.522, 0.0498, 0.5652], ["O", 0.7181, 0.3726, 0.0047], ["O", 0.4478, 0.2897, 0.8212], ["O", 0.4532, 0.4691, 0.0063], ["O", 0.0268, 0.8813, 0.9685], ["Ti", 0.5996, 0.6914, 0.7028], ["O", 0.869, 0.4631, 0.6333], ["O", 0.4856, 0.7264, 0.8439], ["O", 0.1286, 0.0348, 0.7614], ["O", 0.2752, 0.5883, 0.785], ["O", 0.3285, 0.4115, 0.4824], ["O", 0.8491, 0.0268, 0.4009], ["O", 0.288, 0.8202, 0.933], ["Y", 0.3513, 0.8192, 0.7165], ["O", 0.8374, 0.9642, 0.8763], ["O", 0.9532, 0.155, 0.2163], ["O", 0.5827, 0.0898, 0.964], ["O", 0.8538, 0.5548, 0.8724], ["O", 0.9569, 0.1951, 0.6928]]}, "run_times": ["r²SCAN and HSE06 on the channel in our DFT code, 2 runs (3 to 12 atoms): 22 to 28 s each on 16 vCPUs (AMD EPYC, Intel Xeon).", "melt, quench and vibrations of the glass with PET-MAD, 6 runs (98 atoms): 1,936 to 2,183 s each on 4 vCPUs (AMD EPYC).", "r²SCAN relaxation of the glass in our DFT code, 6 runs (98 atoms): 217 to 572 s each on 16 vCPUs (AMD EPYC, Intel Xeon).", "levels of the glass in our DFT code, once with HSE06 and twice with dielectric-dependent PBE0, 6 runs (98 atoms): 278 to 451 s each on 16 vCPUs (AMD EPYC).", "melt and quench of the film with PET-MAD, 16 runs (124 atoms): 1,839 to 3,782 s each on 4 vCPUs (AMD EPYC).", "relaxation of the sheet on the film with PET-MAD and D3, 16 runs (160 atoms): 332 to 733 s each on 4 vCPUs (AMD EPYC, Intel Xeon).", "r²SCAN+rVV10 relaxation of the stack in our DFT code, 16 runs (160 atoms): 65 to 120 s each on 16 vCPUs (AMD EPYC, Intel Xeon)."]}